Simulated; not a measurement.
{"formula": "Ca4Ni2RuC5", "space_group": "C2/m", "property": "orbital make-up of the electronic states", "method": {"name": "r²SCAN, with Löwdin's projections of the states", "program": "our DFT code", "known_error": "In our tests on 61 crystals, our DFT code and VASP agreed within 0.05 eV on a centre and 1 point on a share nine times in ten, but another choice of orbitals often changes a share by 10 to 60% of itself, and typically moves a centre by 0.1 eV, or by 0.3 for an early metal's d and 0.7 for a metal's p."}, "notes": ["Our DFT code projects the states on free atoms' orbitals, made orthogonal by Löwdin's method, and our own script averages over energy, so counts and shares are approximate.", "A shell's centre is the mean energy of the middle 80% of its filled states, over all its element's atoms, and its marks are the means around their 10% and 90% points. Its count includes its share of the bonds, so a formally empty shell has one too.", "Energies are from the Fermi level, and states are counted down to −12 eV, or −17 for C 2p. A shell may have gaps between its marks, so its centre is a mean and needn't be a level. Weight in a distant band can pull a mark far out, and the centre too.", "Densities of states are of both spins, and are converged to about 5%, except beside narrow peaks and in dips. Those at the Fermi level are averaged over about 0.1 eV, so beside a steep edge they take in its tail.", "The rest of the states lies in shells that aren't named, such as most elements' outer s, or in no orbital, as between the atoms. Most metals' empty p shells aren't projected on, so their neighbours' counts and shares take in part of that weight.", "The empty d shell of Ca is projected on for the shares, and not for the counts.", "The d shell of Ca is wide enough to take in part of the neighbours' states, so its weight at the Fermi level can be too high."], "caution": "The crystal's structure or ground state is in some doubt; see the notes after the results.", "values": {"filled_shells": {"Ni 3d": {"electrons_per_atom": 8.8, "centre_eV": -2.06, "lower_mark_eV": -4.2, "upper_mark_eV": -1.0}, "Ru 4d": {"electrons_per_atom": 7.4, "centre_eV": -1.77, "lower_mark_eV": -4.9, "upper_mark_eV": -0.4}, "C 2p": {"electrons_per_atom": 3.5, "centre_eV": -4.6, "lower_mark_eV": -8.7, "upper_mark_eV": -1.7}}, "states_at_the_fermi_level_per_eV_per_atom": 0.39, "mean_states_per_eV_per_atom_in_ranges_from_the_fermi_level": {"−1.5 to 0 eV": 0.6, "−0.3 to 0 eV": 0.48, "0 to 0.3 eV": 0.28, "0 to 1.5 eV": 0.31}, "shares_at_the_fermi_level_percent": {"C 2p": 26, "Ni 3d": 19, "Ru 4d": 19, "Ca 3d": 17, "the rest": 19}, "states_at_the_fermi_level_per_eV_per_atom_of_its_element": {"Ca 3d": 0.2, "Ni 3d": 0.46, "Ru 4d": 0.91, "C 2p": 0.24}}, "structure": {"cell": {"a": 11.036, "b": 3.902, "c": 9.69, "beta": 112.6}, "sites": [["Ca", "4i", 0.1, 0, 0.3946], ["Ca", "4i", 0.253, 0, 0.8374], ["Ni", "4i", 0.4593, 0, 0.166], ["Ru", "2a", 0, 0, 0], ["C", "2b", 0, 0.5, 0], ["C", "4i", 0.3276, 0, 0.3919], ["C", "4i", 0.3978, 0, 0.312]], "relaxed_in": "r²SCAN", "starting_structure": "a calculated one, made by putting other elements into a structure from the Materials Project or the Crystallography Open Database and relaxing it with the learned potential PET-OMat"}, "ground_state": {"method": "r²SCAN", "program": "our DFT code", "energy_above_hull_meV_per_atom": 40, "magnetic_order": "ferromagnetic", "kind_of_order_is_decided_in_this_method": false}, "notes_on_the_results": {"notes": ["Within 1.5 eV of the Fermi level the density of states, per eV and atom and averaged over about 0.1 eV, is highest (0.83) at the lower end of that range. Within 1.5 eV of the Fermi level it is lowest (0.096) at +0.45 eV.", "The remaining notes are on the crystal's structure and ground state.", "The magnetic order is undecided, since the lowest states are too close to rank with confidence. DFT often gives a metal weak moments that the real one lacks, so this one's may not be real."]}, "run_times": {"this_property": ["Our DFT code, r²SCAN single point with density of states, 4 runs (12 atoms, 19×19×19 k-mesh for the density of states, spin-polarised): from 4.2 min (10×10×10 k-mesh) to 8.2 min (15×15×15 k-mesh) on 16 vCPUs (AMD EPYC), summing to 24 min.", "Of these, the runs added for the analysis of the shells (methods run: r²SCAN) used 3.1 vCPU-hours.", "Of these, the runs added for the analysis of the Fermi level (methods run: r²SCAN) used 3.4 vCPU-hours.", "A calculation may also rest on runs that weren't added for it."]}}